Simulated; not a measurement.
{"formula": "C10H11NO4", "space_group": "P-1", "property": "band gap under pressure", "method": {"name": "r²SCAN+rVV10, from cells of slightly less and more volume with the shape and atoms relaxed, at 0 K", "program": "dft", "known_error": "In our tests of r²SCAN on nine mostly stiff crystals without moments, the gap's dE/d ln V was on average 1.0 eV from the measured one and its dE/dP 7 meV per GPa, though a soft crystal's error per GPa can be many times that."}, "notes": ["Its molecules, chains or layers are only weakly bound to one another, so the modulus, and any slope per GPa, is rough.", "The remaining notes are on the crystal's structure and ground state.", "In a crystal of molecules, the gap in r²SCAN+rVV10 was typically 35 to 45% narrower than by G₀W₀ in our tests."], "values": {"gap_slope_with_pressure_meV_per_GPa": -132, "gap_slope_with_log_volume_eV": 1.71, "least_direct_gap_slope_with_log_volume_eV": 1.31, "hydrostatic_bulk_modulus_GPa": 12.9}, "structure": {"cell": {"a": 6.399, "b": 7.17, "c": 10.212, "alpha": 93.8, "beta": 100.78, "gamma": 92.6}, "sites": [["C", "2i", 0.035, 0.2426, 0.4311], ["C", "2i", 0.045, 0.3115, 0.1409], ["C", "2i", 0.0829, 0.188, 0.675], ["C", "2i", 0.1367, 0.6514, 0.7907], ["C", "2i", 0.1377, 0.6806, 0.6614], ["C", "2i", 0.2316, 0.6825, 0.4469], ["C", "2i", 0.2784, 0.122, 0.6948], ["C", "2i", 0.3157, 0.6407, 0.5882], ["C", "2i", 0.3244, 0.5761, 0.876], ["C", "2i", 0.3714, 0.07, 0.8278], ["H", "2i", 0.013, 0.7659, 0.956], ["H", "2i", -0.0051, 0.2006, 0.7561], ["H", "2i", 0.1163, 0.446, 0.1206], ["H", "2i", 0.1677, 0.2357, 0.1996], ["H", "2i", 0.2746, 0.45, 0.9197], ["H", "2i", 0.3716, 0.1067, 0.6176], ["H", "2i", 0.3661, 0.4969, 0.5906], ["H", "2i", 0.3871, 0.6782, 0.9604], ["H", "2i", 0.3828, 0.0317, 0.071], ["H", "2i", 0.4526, 0.543, 0.8232], ["H", "2i", 0.4612, 0.73, 0.6257], ["O", "2i", 0.2046, 0.1846, 0.4147], ["O", "2i", 0.2827, 0.0882, 0.9255], ["O", "2i", 0.3122, 0.6596, 0.3496], ["O", "2i", 0.4392, 0.9979, 0.1652], ["N", "2i", 0.0298, 0.7561, 0.4427]], "relaxed_in": "r²SCAN+rVV10", "starting_structure": "a measured one from the Crystallography Open Database"}, "ground_state": {"method": "r²SCAN+rVV10", "program": "dft", "energy_above_hull_meV_per_atom": 185, "band_gap_eV": 2.89, "magnetic_order": "none"}, "notes_on_the_results": {"notes": ["With 2% less and more volume (steps of 0.02 in ln V), and the shape and atoms relaxed, the pressure changes by +0.28 and −0.24 GPa, which is a bulk modulus of 12.9 GPa. Each 1% of volume changes a by 0.23%, b by 0.44% and c by 0.39%, and the angles too.", "The r²SCAN+rVV10 gap changes by −35 meV when squeezed and by +33 meV when stretched, so dE/d ln V is 1.71 eV and dE/dP is −132.1 meV per GPa.", "The least direct gap changes by −27 meV when squeezed and by +26 meV when stretched, so its dE/d ln V is 1.31 eV and its dE/dP is −101.4 meV per GPa.", "The remaining notes are on the crystal's structure and ground state.", "Its volume ends 9% smaller than in the measured structure from which it began. The calculation leaves out thermal and zero-point expansion."]}, "run_times": {"this_property": ["r²SCAN+rVV10 relaxation in a fixed cell, 11 runs (52 atoms, 90 k-points): from 32 s (1 step) to 2.7 min (9 steps) on 16 vCPUs (Intel Xeon), summing to 14 min.", "r²SCAN+rVV10 single point with band energies, 3 runs (52 atoms, 24 k-points): from 14 s to 20 s (both of those: bands at 51 k-points) on 16 vCPUs (Intel Xeon), summing to 52 s.", "Together these used 4.1 vCPU-hours."]}}